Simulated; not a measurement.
{"material": "amorphous SiO₂/largely crystalline HfO₂ with an oxide layer of 75% W and 25% Rb", "family": "dipole layers between amorphous silica and largely crystalline hafnia", "design": {"dopant": "W", "codopant": "Rb", "share": 25}, "added_cations_1e14_per_cm2": {"Rb": 1.81, "W": 5.44}, "method": "Learned potentials made this structure. NEP89 quenched the two films, and PET-MAD relaxed them, and then, with every mass set to 25 u, melted the middle of the stack at 5000 K, held it at 3200 K for 4.5 ps, cooled it to 1400 K in 9 ps and then to 100 K, and relaxed it. r²SCAN at 500 eV (PAW, Γ point, dipole correction) then relaxed it for up to 12 steps, towards 0.12 eV/Å. Atoms tagged 0 stayed where the potentials put them, and those tagged 2 moved as one body. The undoped stacks' and crystalline oxides' values were calculated beforehand in the DFT code, with the same PAW files. A threshold shift is the vacuum step of a blank, which is the same stack with a layer of HfO₂, less this stack's.", "check_against_measurements": "This method missed its check: for six elements, differences between mean shifts were 0.32 V off, where 0.25 was allowed and predicting no change gives 0.44. That supports a large change's direction, and not its size. The other quantities are unchecked. No measured shift was compared for Rb. No measured shift was compared for W.", "limits": "There is no silicon channel, gate metal or fixed charge, and the layer was put at the interface by hand. The potentials have no explicit long-range electrostatics. PET-MAD's energies favour large dipoles more than r²SCAN's do, so it probably exaggerates differences between layers. The slab's free faces can set its gap. The melt's height is fixed by an assumed volume for each oxide, which the added thickness mostly repeats.", "note": "This is one small glass. Its step scatters from glass to glass by 0.6 to 1.2 V, depending on the layer, so only the mean of many is a prediction. A state's shares are as the DFT code divides it among the atoms, and another division would give other shares.", "zero_of_the_shifts": "The blank only adds HfO₂ to HfO₂, which should shift nothing, yet its vacuum step lies 0.26 ± 0.05 V from that of the stack with no layer, for an unknown cause. So the zero of these shifts is unsure by about that much, and those from the blank were mostly more negative than the measured ones.", "threshold_shift_of_all_cells_V": {"mean": -0.943, "standard_error": 0.091, "cells": 125, "mean_from_the_stack_with_no_layer": -0.665}, "r2SCAN": {"vacuum_step_hafnia_less_silica_eV": -0.019, "slab_gap_eV": 2.194, "highest_filled_state_shares": {"O": 0.96, "Si": 0.0, "Hf": 0.04, "W": 0.0, "Rb": 0.0}, "lowest_empty_state_shares": {"O": 0.39, "Si": 0.01, "Hf": 0.02, "W": 0.58, "Rb": 0.0}, "threshold_shift_V": -2.367, "largest_force_left_eV_per_angstrom": 0.083, "dopants": {"Rb": {"effective_coordination_number": 7.17, "oxygen_bond_angstrom": 3.08, "share_of_its_oxygens_on_Si": 0.53, "share_of_its_oxygens_on_Hf": 0.47}, "W": {"effective_coordination_number": 4.84, "oxygen_bond_angstrom": 1.863, "share_of_its_oxygens_on_Si": 0.1, "share_of_its_oxygens_on_Hf": 0.76}}, "Si_O_Si_bridges": 45, "oxygens_on_one_Si": 6, "O_O_bonds": 0}, "structure_from_the_learned_potentials": {"cell_angstrom": [10.5, 10.5, 30.0], "elements": "O Si Si Si O O O Si O O O Si Si O Si O Si Si Si O Si O O Si O O O Si Si O O O O O Si O O Si O O Si O O O O Si O O Si O O O O Si O Si O O O Si Si O O Si O O O O O O O O Hf O O Hf O O O O Hf O O Hf Hf O Hf O O O Hf O Hf O O O O O Hf O Hf O O O Hf O O Hf O O Hf Hf O O Hf O O O O Hf Hf O O O O Hf O Hf O O Hf O O O Hf O O O Hf O Hf O O Hf O W O O O W O W O O Rb O O O O O O W W O O O Rb W O O O", "tags": "111000111110010001101110010110011100010110000011001010110000011100100001212122111212211222111112212121112212111121222211221111222212112222221121111111111111111111111111111", "positions_angstrom": [[3.392, 1.851, 11.727], [4.638, 2.142, 10.757], [6.516, 7.228, 8.968], [1.159, 3.825, 5.789], [6.919, 7.622, 5.805], [6.469, 1.469, 6.026], [9.733, 4.556, 9.8], [8.092, 4.521, 10.096], [9.734, 0.115, 12.593], [7.965, 8.748, 12.288], [3.468, 9.124, 10.852], [8.874, 3.632, 6.114], [10.361, 4.846, 8.29], [9.0, 6.348, 13.406], [3.841, 4.795, 5.593], [1.033, 4.197, 7.376], [7.846, 0.888, 6.703], [8.179, 1.421, 9.669], [4.553, 9.646, 9.786], [4.77, 3.497, 5.194], [6.229, 4.096, 12.388], [9.775, 1.22, 9.587], [1.452, 8.954, 12.636], [8.081, 8.376, 6.688], [1.217, 0.791, 8.025], [7.682, 4.487, 11.678], [1.856, 8.238, 7.206], [3.076, 8.876, 12.383], [0.361, 0.078, 9.185], [8.982, 2.022, 6.408], [10.392, 9.069, 8.658], [5.83, 2.68, 11.711], [4.991, 5.139, 12.067], [6.046, 7.25, 12.941], [2.26, 1.358, 6.923], [3.602, 4.779, 7.192], [3.718, 9.927, 8.416], [8.143, 10.36, 12.396], [2.317, 4.683, 5.0], [7.724, 2.985, 9.606], [3.14, 1.167, 13.178], [7.567, 8.204, 8.248], [1.594, 2.268, 5.774], [10.159, 4.002, 5.163], [4.715, 6.122, 5.271], [6.066, 3.047, 6.077], [1.18, 5.137, 16.983], [5.622, 8.37, 9.777], [0.318, 7.854, 7.682], [0.245, 6.421, 8.456], [1.088, 10.434, 10.625], [8.157, 9.908, 6.147], [3.724, 10.116, 13.216], [4.162, 3.597, 8.134], [7.711, 0.662, 11.047], [4.687, 6.35, 13.117], [7.372, 3.883, 5.552], [3.384, 2.216, 7.735], [7.768, 0.681, 8.289], [3.17, 9.232, 7.04], [5.41, 7.195, 6.281], [4.243, 3.401, 9.75], [7.278, 5.898, 9.607], [0.775, 10.393, 12.215], [5.585, 6.609, 7.796], [2.811, 0.039, 6.146], [5.079, 0.674, 10.131], [9.612, 7.793, 6.561], [8.996, 4.578, 7.437], [4.389, 8.449, 6.349], [5.712, 3.369, 7.649], [3.46, 7.354, 12.759], [4.269, 10.484, 24.571], [4.786, 7.276, 19.993], [5.741, 10.485, 23.186], [5.878, 8.842, 19.192], [2.976, 8.742, 24.943], [8.262, 6.984, 22.992], [1.919, 1.752, 21.406], [7.027, 8.766, 21.194], [7.706, 6.758, 17.131], [8.265, 3.484, 22.993], [2.229, 0.483, 19.067], [4.269, 3.485, 24.574], [6.853, 5.238, 23.478], [9.578, 7.137, 16.919], [4.065, 1.854, 16.345], [5.736, 6.986, 23.184], [0.17, 1.734, 24.994], [0.17, 8.736, 24.996], [7.721, 2.906, 17.451], [6.923, 6.619, 15.236], [2.833, 3.582, 20.882], [7.032, 1.468, 21.311], [3.703, 2.034, 14.384], [3.016, 10.486, 22.985], [5.417, 8.734, 24.999], [9.571, 8.754, 20.924], [9.521, 3.484, 24.574], [1.477, 3.272, 19.263], [1.603, 5.239, 23.472], [4.434, 2.105, 20.845], [7.29, 7.276, 19.085], [4.232, 5.155, 21.175], [1.606, 1.737, 23.471], [0.485, 6.988, 23.181], [1.96, 8.048, 16.441], [6.856, 1.735, 23.479], [3.968, 3.987, 19.051], [0.515, 0.138, 17.34], [0.551, 6.787, 18.217], [8.464, 7.077, 20.834], [5.741, 3.486, 23.187], [1.718, 5.238, 21.396], [1.605, 8.737, 23.469], [0.49, 10.486, 23.18], [0.168, 5.236, 24.997], [5.414, 5.236, 25.0], [7.04, 5.512, 21.142], [2.947, 6.795, 20.845], [9.519, 6.986, 24.574], [8.267, 10.479, 22.993], [9.763, 2.561, 17.726], [1.299, 8.522, 18.842], [10.007, 0.932, 19.845], [8.468, 10.341, 20.893], [3.014, 3.487, 22.99], [9.524, 10.483, 24.573], [8.228, 5.238, 24.947], [8.23, 1.737, 24.948], [2.959, 0.07, 20.895], [2.974, 5.241, 24.943], [7.147, 0.071, 19.248], [4.999, 1.31, 18.213], [6.855, 8.735, 23.477], [3.01, 6.995, 22.988], [0.489, 3.488, 23.181], [2.978, 1.738, 24.942], [4.266, 6.987, 24.572], [5.418, 1.735, 25.0], [5.693, 4.794, 15.759], [4.877, 10.221, 20.356], [8.228, 8.735, 24.95], [5.627, 5.413, 19.741], [5.83, 5.692, 17.636], [7.147, 10.212, 15.666], [2.275, 8.72, 21.299], [6.006, 2.844, 16.348], [4.387, 5.805, 14.58], [2.49, 4.2, 17.841], [6.719, 3.094, 19.186], [5.809, 1.499, 19.842], [8.28, 8.772, 14.883], [9.818, 6.241, 19.636], [1.257, 6.453, 14.42], [5.494, 0.229, 15.642], [4.059, 8.936, 18.114], [1.501, 1.031, 13.122], [3.774, 4.075, 16.475], [6.522, 4.09, 13.958], [2.371, 5.935, 18.971], [7.73, 7.468, 13.708], [0.556, 1.487, 18.481], [6.892, 8.885, 17.012], [8.035, 1.014, 16.456], [2.95, 0.147, 16.351], [9.207, 3.078, 13.9], [2.402, 9.359, 17.525], [7.419, 0.352, 13.782], [2.153, 2.421, 17.18], [7.952, 4.664, 16.68]]}, "structure_after_r2SCAN": {"cell_angstrom": [10.5, 10.5, 30.0], "elements": "O Si Si Si O O O Si O O O Si Si O Si O Si Si Si O Si O O Si O O O Si Si O O O O O Si O O Si O O Si O O O O Si O O Si O O O O Si O Si O O O Si Si O O Si O O O O O O O O Hf O O Hf O O O O Hf O O Hf Hf O Hf O O O Hf O Hf O O O O O Hf O Hf O O O Hf O O Hf O O Hf Hf O O Hf O O O O Hf Hf O O O O Hf O Hf O O Hf O O O Hf O O O Hf O Hf O O Hf O W O O O W O W O O Rb O O O O O O W W O O O Rb W O O O", "tags": "111000111110010001101110010110011100010110000011001010110000011100100001212122111212211222111112212121112212111121222211221111222212112222221121111111111111111111111111111", "positions_angstrom": [[3.452, 1.841, 11.72], [4.681, 2.154, 10.743], [6.519, 7.229, 8.968], [1.159, 3.825, 5.789], [6.919, 7.622, 5.805], [6.469, 1.469, 6.026], [9.759, 4.553, 9.796], [8.116, 4.528, 10.072], [9.823, 0.168, 12.537], [8.074, 8.779, 12.187], [3.512, 9.161, 10.857], [8.874, 3.632, 6.114], [10.361, 4.846, 8.29], [9.154, 6.397, 13.254], [3.841, 4.795, 5.593], [1.033, 4.197, 7.376], [7.846, 0.888, 6.703], [8.203, 1.437, 9.65], [4.579, 9.668, 9.774], [4.77, 3.497, 5.194], [6.297, 4.106, 12.372], [9.796, 1.226, 9.571], [1.531, 8.973, 12.625], [8.081, 8.376, 6.688], [1.217, 0.791, 8.025], [7.736, 4.492, 11.646], [1.856, 8.238, 7.206], [3.158, 8.888, 12.391], [0.376, 0.076, 9.19], [8.982, 2.022, 6.408], [10.392, 9.069, 8.658], [5.876, 2.703, 11.68], [5.071, 5.167, 12.07], [6.177, 7.288, 12.904], [2.26, 1.358, 6.923], [3.602, 4.779, 7.192], [3.718, 9.927, 8.416], [8.237, 10.379, 12.345], [2.317, 4.683, 5.0], [7.752, 3.0, 9.561], [3.243, 1.169, 13.19], [7.567, 8.204, 8.248], [1.594, 2.268, 5.774], [10.159, 4.002, 5.163], [4.715, 6.122, 5.271], [6.066, 3.047, 6.077], [1.468, 5.171, 16.917], [5.63, 8.38, 9.761], [0.318, 7.854, 7.682], [0.245, 6.421, 8.456], [1.146, 10.456, 10.605], [8.157, 9.908, 6.147], [3.819, 10.117, 13.225], [4.162, 3.597, 8.134], [7.745, 0.699, 11.031], [4.821, 6.399, 13.114], [7.372, 3.883, 5.552], [3.384, 2.216, 7.735], [7.768, 0.681, 8.289], [3.17, 9.232, 7.04], [5.41, 7.195, 6.281], [4.244, 3.414, 9.747], [7.296, 5.902, 9.587], [0.866, 10.417, 12.204], [5.585, 6.609, 7.796], [2.811, 0.039, 6.146], [5.119, 0.698, 10.087], [9.612, 7.793, 6.561], [8.996, 4.578, 7.437], [4.389, 8.449, 6.349], [5.712, 3.369, 7.649], [3.571, 7.374, 12.748], [4.638, 10.528, 24.494], [5.135, 7.295, 19.922], [6.11, 10.53, 23.109], [6.197, 8.869, 19.138], [3.345, 8.786, 24.866], [8.63, 7.028, 22.915], [2.263, 1.788, 21.326], [7.376, 8.81, 21.1], [8.024, 6.782, 17.066], [8.634, 3.529, 22.916], [2.538, 0.519, 18.985], [4.638, 3.529, 24.497], [7.222, 5.282, 23.401], [9.887, 7.153, 16.762], [4.316, 1.888, 16.311], [6.105, 7.03, 23.107], [0.539, 1.779, 24.917], [0.538, 8.78, 24.92], [7.992, 2.946, 17.372], [7.159, 6.646, 15.182], [3.16, 3.608, 20.827], [7.382, 1.525, 21.228], [3.844, 2.056, 14.356], [3.385, 10.53, 22.908], [5.786, 8.778, 24.922], [9.919, 8.806, 20.87], [9.89, 3.529, 24.497], [1.757, 3.336, 19.207], [1.972, 5.284, 23.395], [4.781, 2.159, 20.784], [7.642, 7.345, 18.995], [4.584, 5.183, 21.111], [1.975, 1.781, 23.394], [0.854, 7.032, 23.104], [2.257, 8.056, 16.416], [7.225, 1.779, 23.402], [4.253, 4.044, 18.976], [0.788, 0.185, 17.249], [0.861, 6.866, 18.091], [8.808, 7.138, 20.752], [6.11, 3.53, 23.11], [2.075, 5.278, 21.314], [1.974, 8.782, 23.393], [0.859, 10.531, 23.104], [0.537, 5.281, 24.92], [5.783, 5.28, 24.923], [7.402, 5.56, 21.062], [3.303, 6.83, 20.777], [9.888, 7.03, 24.497], [8.636, 10.523, 22.916], [10.046, 2.594, 17.64], [1.532, 8.611, 18.764], [10.328, 0.98, 19.764], [8.82, 10.387, 20.819], [3.383, 3.532, 22.913], [9.893, 10.527, 24.496], [8.596, 5.282, 24.87], [8.599, 1.782, 24.872], [3.288, 0.107, 20.812], [3.343, 5.285, 24.866], [7.467, 0.125, 19.165], [5.298, 1.379, 18.159], [7.224, 8.78, 23.4], [3.378, 7.039, 22.911], [0.858, 3.532, 23.104], [3.346, 1.782, 24.866], [4.635, 7.031, 24.495], [5.787, 1.779, 24.923], [5.902, 4.856, 15.737], [5.218, 10.268, 20.301], [8.596, 8.779, 24.873], [5.973, 5.421, 19.696], [6.142, 5.732, 17.591], [7.364, 10.246, 15.606], [2.628, 8.755, 21.202], [6.265, 2.902, 16.294], [4.581, 5.89, 14.595], [2.765, 4.255, 17.812], [7.027, 3.151, 19.118], [6.145, 1.532, 19.782], [8.483, 8.806, 14.768], [10.132, 6.318, 19.503], [1.298, 6.518, 14.418], [5.717, 0.276, 15.618], [4.345, 8.984, 18.089], [1.601, 1.033, 13.133], [4.022, 4.097, 16.412], [6.644, 4.098, 13.924], [2.679, 6.01, 18.878], [7.887, 7.497, 13.63], [0.854, 1.536, 18.377], [7.164, 8.913, 16.933], [8.282, 1.05, 16.363], [3.222, 0.17, 16.29], [9.379, 3.102, 13.909], [2.692, 9.402, 17.48], [7.536, 0.381, 13.727], [2.414, 2.457, 17.133], [8.254, 4.695, 16.606]]}, "run_times": ["melt and quench of 2 cells with the learned potential PET-MAD, 64 runs (171 atoms): 2,789 to 5,677 s each on 4 vCPUs (AMD EPYC, Intel Xeon).", "r²SCAN relaxation, 128 runs (171 atoms): 146 to 1,477 s each on 16 vCPUs (AMD EPYC, Intel Xeon).", "HSE06 single point, 4 runs (171 atoms): 483 to 1,180 s each on 16 vCPUs (AMD EPYC, Intel Xeon)."]}